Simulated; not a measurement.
{"formula": "RbLiSnCl4", "space_group": "P2_1/m", "property": "spin–orbit splittings at the band edges", "method": {"name": "r²SCAN with spin–orbit coupling", "program": "dft", "known_error": "In our tests on 11 semiconductors with no atom heavier than tellurium, r²SCAN's split-off energies were typically 5% under the measured ones (in Carrier and Wei, arXiv:cond-mat/0403409), while its gaps are usually too narrow, and its spin splittings have had only one test against measurement (Sakano et al., arXiv:1205.3005)."}, "notes": ["The bands, and so the gap, were made self-consistent with spin–orbit coupling, with no atom moved.", "The crystal has an inversion, which with time reversal keeps every level twofold, so no band's spins are split.", "Coordinates of k are in the reciprocal axes of the conventional cell.", "The remaining notes are on the crystal's structure and ground state.", "The gap of a halide in r²SCAN+rVV10 is typically 25 to 35% too narrow, by our tests."], "values": {"r²SCAN_gap_without_the_coupling_eV": 3.83, "r²SCAN_gap_with_the_coupling_eV": 3.77, "valence_top_at": "near k = (0.5, 0.25, 0)", "conduction_bottom_at": "near k = (0.5, 0.29, 0)", "valence_spin_splitting_meV": 0, "valence_spin_splitting_coefficient_α_eV_Å": 0, "conduction_spin_splitting_meV": 0, "conduction_spin_splitting_coefficient_α_eV_Å": 0}, "structure": {"cell": {"a": 6.634, "b": 6.897, "c": 9.025, "beta": 110.93}, "sites": [["Rb", "2e", 0.236, 0.25, 0.4511], ["Li", "2e", 0.7348, 0.25, 0.8143], ["Sn", "2e", 0.2841, 0.25, 0.9839], ["Cl", "2e", 0.8995, 0.25, 0.6365], ["Cl", "2e", 0.9526, 0.25, 0.081], ["Cl", "4f", 0.4967, 0.0097, 0.2175]], "relaxed_in": "r²SCAN+rVV10", "starting_structure": "a calculated one from the Alexandria database"}, "ground_state": {"method": "r²SCAN+rVV10", "program": "dft", "energy_above_hull_meV_per_atom": 56, "magnetic_order": "none"}, "notes_on_the_results": {"notes": ["Without the coupling, neither edge is a threefold level that lies clear of the other bands, so no split-off energy is given."]}, "run_times": {"this_property": ["r²SCAN single point, 2 runs (14 atoms): 10 s (24 k-points) and 26 s (96 k-points) on 4 vCPUs (Intel Xeon).", "r²SCAN single point with band energies (14 atoms, 24 k-points, bands at 86 k-points): 21 s on 16 vCPUs (Intel Xeon).", "r²SCAN single point with band energies (14 atoms, 24 k-points, bands at 29 k-points): 24 s on 4 vCPUs (Intel Xeon).", "r²SCAN+SOC single point with band energies (14 atoms, 24 k-points, with a search for the band edges over many further k-points): 16 s on 16 vCPUs (Intel Xeon).", "Together these used 14 vCPU-minutes."]}}